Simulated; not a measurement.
{"formula": "FeSb2Se4", "space_group": "C2/m", "property": "magnetic ordering temperature, exchange couplings and magnons", "method": {"name": "r²SCAN linear response, with a classical Monte Carlo", "program": "The DFT code and UppASD 6.0.2"}, "notes": ["These values belong to the calculated collinear order, which may well not be the real one, and another order would have others.", "The spins are turned slightly, with all the electrons free to relax, and the energy is mapped on E = −Σ J e·e over pairs of unit vectors, so a positive J favours parallel spins.", "The model leaves out anisotropy, which can hold a collinear order against a small gain.", "The Curie–Weiss temperature is much rougher than an ordering temperature, and can have the wrong sign where couplings compete.", "A coupling's neighbours are the number of such pairs that an atom of its first site has, on average.", "With the same couplings, quantum spins S would have mean-field and Curie–Weiss temperatures (S + 1)/S times as large as these classical ones.", "An element's sites are numbered as they come in the structure.", "The values leave out spin–orbit coupling.", "The remaining notes are on the crystal's structure and ground state.", "Without a U, the gap in r²SCAN+rVV10 of a compound with moments on an open d shell can be several times too narrow.", "r²SCAN+rVV10 can choose the wrong magnetic order, or give one to a crystal that really has none."], "values": {"neel_temperature_K": null, "mean_field_temperature_K": 121, "curie_weiss_temperature_K": -76, "model_keeps_the_order": false, "magnon_bandwidth_meV": null, "mean_spins_with_what_they_induce_μB": {"Fe1": 3.93, "Fe2": 3.95}, "chief_couplings": [{"pair": "Fe1–Fe1", "distance_Å": 3.98, "neighbours": 2, "spins": "parallel", "J_meV": 2.99}, {"pair": "Fe1–Fe1", "distance_Å": 8.78, "neighbours": 4, "spins": "opposed", "J_meV": -7.37}, {"pair": "Fe2–Fe2", "distance_Å": 3.98, "neighbours": 2, "spins": "parallel", "J_meV": 2.26}, {"pair": "Fe2–Fe2", "distance_Å": 8.78, "neighbours": 4, "spins": "opposed", "J_meV": -4.35}, {"pair": "Fe1–Fe2", "distance_Å": 7.9, "neighbours": 4, "spins": "parallel", "J_meV": -0.71}, {"pair": "Fe1–Fe2", "distance_Å": 8.6, "neighbours": 4, "spins": "opposed", "J_meV": -0.77}]}, "structure": {"cell": {"a": 12.862, "b": 3.981, "c": 15.284, "beta": 115.06}, "sites": [["Fe", "2a", 0, 0, 0], ["Fe", "2d", 0, 0.5, 0.5], ["Sb", "4i", 0.1472, 0, 0.3767], ["Sb", "4i", 0.2225, 0, 0.8689], ["Se", "4i", 0.153, 0, 0.5512], ["Se", "4i", 0.1551, 0, 0.1693], ["Se", "4i", 0.3877, 0, 0.0438], ["Se", "4i", 0.4861, 0, 0.3264]], "relaxed_in": "r²SCAN+rVV10", "starting_structure": "a calculated one from the Open Quantum Materials Database"}, "ground_state": {"method": "r²SCAN+rVV10", "program": "dft", "energy_above_hull_meV_per_atom": 39, "magnetic_order": "antiferromagnetic"}, "notes_on_the_results": {"notes": ["In this calculation it is an insulator.", "All of one atom's couplings add up to: Fe1 +31.5, Fe2 +20.9 meV. In such a sum each counts as positive where it favours this order. The model fades them out between 7 and 14 Å, and each sum is of the faded ones, though the chief couplings are given whole. In the model, parallel spins lie 23 meV per spin above this order, with the structure held.", "Cooling periodic samples in UppASD finds nothing that counts as another order, but minimising the model's energy in our own scripts finds a coplanar state, such as a spiral, 0.05 meV per spin below this order. That gain is 0.4% of that state's energy. In that state the Fe1–Fe2 pairs at 7.90 Å that are parallel in this order have a mean cosine of +0.24, and the Fe1–Fe2 pairs at 8.60 Å that are opposed in this order have a mean cosine of −0.37.", "In a classical Monte Carlo (UppASD) a sample that wasn't shaped for the lower state orders at 75 K, against 121 K in mean field. Since that state isn't the collinear order that was calculated, only the mean-field figure, which is nearly the same for both, is given as a value. In two directions or three the order has next to no stiffness against a slow twist, since its couplings are weak there, or cancel. The Monte Carlo's figure then rests on what little holds the order together, and on the shape of the sample that was simulated, so it isn't given as a value. Whether and where the real crystal orders would also depend on quantum fluctuations and on the anisotropy, which is left out.", "The response is on a k-mesh of 70 points, with a smearing of 0.05 eV.", "For Cr, Mn, Fe and Ni, r²SCAN's couplings are usually too strong (judging by Alaei et al., arXiv:2504.15764). Classical spins order too low, which partly hides that in the temperature."]}, "run_times": {"this_property": ["r²SCAN single point (28 atoms, 24 k-points, spin-polarised, light settings): 12 s on 16 vCPUs (AMD EPYC).", "r²SCAN single point with exchange couplings (28 atoms, 70 k-points, spin-polarised): 19 min on 16 vCPUs (Intel Xeon).", "UppASD, classical Heisenberg Monte Carlo temperature scan with the model's ground state (4 spins and 128 couplings per cell, supercells of some thousands of spins): 69 s on 2 vCPUs (AMD EPYC).", "Together these used 5.1 vCPU-hours."]}}